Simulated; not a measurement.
{"title": "Diffusion of Sn through CsCl-type RuSi, by Ru vacancies", "series": ["Guests in CsCl-type RuSi, on the Ru site", "Sn in silicides, on a metal's site"], "method": "Plane-wave PAW DFT in our DFT code, in a neutral periodic cell of the ideal crystal, of fixed size, at 0 K, with no zero-point energy or spin–orbit coupling. The learned potential PET-OMat-S 1.0 proposed starting structures, and gives none of the values. r²SCAN relaxed them with quicker settings: a 2×2×2 k-mesh, a smearing of 0.2 eV, coarser grids, larger cores for a host's late metals, and plane waves that fade out around 390 eV. r²SCAN's energies are single points at those structures, on a 6×6×6 mesh (interpolated from a coarser one) with that cutoff at 450 eV and a search for lower electronic and magnetic states, and are extrapolated from a smearing of 0.1 eV to none. PBEsol, RPBE and optB86b-vdW gave single points on the coarse mesh, with spin only where r²SCAN has moments and with those structures stretched to each one's own lattice, and take r²SCAN's correction for the mesh.", "search": "The potential found 9 forms and tried 56 paths between them. r²SCAN then made 12 relaxations, screened the saddles that could matter by single points, and made 10 climbing-image elastic bands, from bent starts. No saddle's vibrations were calculated. The search allows one vacancy, within 5.3 Å of the guest, and at most one host atom on a wrong site, so it leaves out clusters of vacancies. This is diffusion through the perfect lattice, while in a real film grain boundaries are often much faster.", "definitions": "The migration barrier is the highest saddle of the lowest path found on which the guest can travel without end, over the defect's lowest form. The pair has to travel as a whole, so the vacancy must also get round the guest, or leave it and come back. A binding energy is positive where the two attract. The activation energies are the highest saddle over the lone guest on its site, with and without the cost of making the vacancy, and hold at low temperature while few guests are paired. But where a vacancy costs less than the binding energy, most guests on these sites are paired in equilibrium, so the one with equilibrium vacancies counts from the pair, and equals the migration barrier. Clusters aren't allowed for. A guest that prefers another sort of site has to pay that difference too. A removed host atom goes to a reservoir at either of two limits. Each is where the host meets that pure element (hexagonal close-packed Ru; diamond-cubic Si) or, if that comes first, where the other element's vacancies cost nothing. Each method has its own limits, which are named as in r²SCAN. These are outer bounds, which ignore antisites, the host's other compounds and any that the guest would form. A relaxation volume is by how much the defect would swell a free crystal, and directions are on the conventional cell's three axes.", "known_errors": "Against measurements, the main method's activation energies with equilibrium vacancies, taken at a pure element's chemical potential or midway between the two and not at these records' narrower limits, were 51% off on average (2.25 eV, and at worst 101% too high, for Mo in MoSi₂) for 10 cases in TiC, ZrC, NbC, NiAl, MoSi₂, TiSi₂, CoSi₂ and TiN, and 9 were too high. That misses our mark for the values. The other functionals erred alike. The cell's size and the search's limits explain a part. The rest, which wasn't tested, is probably that real samples are off stoichiometry, and diffuse by clusters of defects or along boundaries. So diffusion in a real film may be many decades faster. The barrier wasn't checked apart from the other terms. In tests, a final mesh 1.6 times as dense moved 9 barriers by 0.01 eV on average (0.4% of their size, and 0.03 eV at most), and 21 vacancies' formation energies by 0.03 eV on average (1.4% of their size, and 0.13 eV at most). Cells of twice the size moved 14 barriers by 0.09 eV on average (3.0% of their size, and 0.39 eV at most), and 12 vacancies' formation energies by 0.07 eV on average (2.3% of their size, and 0.29 eV at most). VASP in our DFT code's place moved 7 barriers by 0.01 eV on average (0.3% of their size, and 0.02 eV at most), and 4 vacancies' formation energies by 0.01 eV on average (0.3% of their size, and 0.02 eV at most). The search can miss a lower path or form. Of 53 routes that a test searched again, twice as hard and with other potentials, 4 ended with a saddle or a resting form over 0.1 eV lower, and 2 with one that much higher, by up to 23% of the barrier. Binding energies are less sure in proportion. The denser mesh moved 7 of them by 0.03 eV on average (9% of their size, and 0.06 eV at most), and the larger cells moved 10 by 0.04 eV (10%, and 0.14 eV at most).", "doubts": ["Some of these results are doubtful; see the notes after them."], "host": {"name": "CsCl-type RuSi", "structure": "CsCl type", "space_group": "Pm-3m (221)", "r²SCAN lattice constants, Å": [2.914, 2.914, 2.914], "r²SCAN bulk modulus, GPa": 279, "supercell": "108 sites, at least 12.36 Å from their images", "formation energy, eV per atom": {"r²SCAN": -0.65, "PBEsol": -0.71, "RPBE": -0.6, "optB86b-vdW": -0.59}, "r²SCAN mean Bader charges, e": {"Ru": -0.78, "Si": 0.78}, "r²SCAN chemical potentials, in eV from the pure elements'": {"Si-rich": {"Ru": -1.3, "Si": 0.0}}}, "values": {"migration barrier, eV": {"r²SCAN": 3.4, "PBEsol": 3.46, "RPBE": 3.06, "optB86b-vdW": 3.19}, "vacancy's formation energy, eV": {"against pure Ru": {"r²SCAN": 1.98, "PBEsol": 2.03, "RPBE": 1.86, "optB86b-vdW": 1.89}, "Ru-rich (where Si vacancies cost nothing)": {"PBEsol": 1.52, "RPBE": 1.13, "optB86b-vdW": 1.31}, "Si-rich": {"r²SCAN": 0.68, "PBEsol": 0.6, "RPBE": 0.66, "optB86b-vdW": 0.71}}, "activation energy with equilibrium vacancies, eV": {"Ru-rich (where Si vacancies cost nothing)": {"r²SCAN": 3.7, "PBEsol": 4.45, "RPBE": 3.66, "optB86b-vdW": 3.95}, "Si-rich": {"r²SCAN": 3.43, "PBEsol": 3.53, "RPBE": 3.19, "optB86b-vdW": 3.35}}, "binding energy of the lowest pair, eV": {"r²SCAN": 0.65, "PBEsol": 0.53, "RPBE": 0.54, "optB86b-vdW": 0.55}, "activation energy at a fixed concentration of vacancies, eV": {"r²SCAN": 2.75, "PBEsol": 2.93, "RPBE": 2.53, "optB86b-vdW": 2.64}, "r²SCAN binding energy of a pair 5.05 Å apart, eV": 0.59, "the path's highest hop that moves the guest": {"in which": "an atom of Si moves 2.53 Å and the guest moves 2.29 Å", "its top over the lowest pair, eV": {"r²SCAN": 1.27, "PBEsol": 1.15, "RPBE": 1.13, "optB86b-vdW": 1.18}}, "directions": "That barrier is for travel in all three dimensions."}, "rates": {"about": "Each is log₁₀ of a rate in s⁻¹, as ν exp(−E/kT) with that functional's energy. ν is 4.2 THz, the frequency in a sine-shaped well of the limiting hop's r²SCAN height, length and mass. That leaves out the entropy and the number of equivalent hops, which can add two or more decades, and an error of 0.1 eV is 0.75 decades at 400 °C.", "one pair's passages over the highest saddle": {"100 °C": {"r²SCAN": -33.3, "PBEsol": -34.2, "RPBE": -28.8, "optB86b-vdW": -30.5}, "400 °C": {"r²SCAN": -12.8, "PBEsol": -13.3, "RPBE": -10.3, "optB86b-vdW": -11.3}, "800 °C": {"r²SCAN": -3.3, "PBEsol": -3.6, "RPBE": -1.8, "optB86b-vdW": -2.4}}}, "the lowest form, in r²SCAN": {"form": "The guest is on a site of Si, 0.39 Å from its centre. Empty or shared site: Ru (2.2 Å from the guest). An atom of Si (2.6 Å from the guest) stands on a site of Ru.", "guest's nearest atoms' distances, Å": {"Ru": [2.62, 2.62, 2.7, 2.7, 2.86, 2.88], "Si": [2.62, 2.77, 2.77, 2.93, 2.95, 3.21, 3.21]}, "guest's Bader charge, e": 0.67, "guest's Bader volume, Å³": 15.4, "guest's moment, μB": 0.0, "relaxation volume, Å³": 8.0, "atoms around the guest (x y z from it, Å)": "Ru -1.24 1.78 -1.48; Ru 1.78 -1.24 -1.48; Si -1.46 -1.46 1.61; Ru 1.86 -1.23 1.51; Ru -1.23 1.86 1.51; Si -2.74 0.35 -0.03; Si 0.35 -2.74 -0.03; Ru 1.74 1.74 -1.47; Ru 1.75 1.75 1.48; Si 0.25 0.25 -2.91; Si 0.31 0.31 2.92; Si 3.19 0.28 0.02; Si 0.28 3.19 0.02"}, "the highest saddle, in r²SCAN": {"on a hop in which": "an atom of Ru moves 2.93 Å", "guest's nearest atoms' distances, Å": {"Si": [2.66, 2.67, 2.75, 2.77, 2.77, 2.84, 2.89, 3.03], "Ru": [2.66, 2.67, 2.78, 3.11, 3.35, 3.4]}, "guest's Bader charge, e": 0.54, "guest's Bader volume, Å³": 15.7, "guest's moment, μB": 0.0, "relaxation volume, Å³": 15.5, "atoms around the guest (x y z from it, Å)": "Si -1.13 -1.36 -1.98; Ru 0.55 0.21 2.59; Si 2.00 -1.34 1.15; Ru -2.61 0.13 -0.57; Si -1.96 -0.14 1.93; Si -1.07 2.16 1.36; Si -1.09 1.68 -1.92; Ru 0.46 -2.70 -0.43; Si 2.00 1.69 1.11; Si 1.86 -1.27 -1.81; Si 1.83 1.62 -1.79; Ru 0.43 3.06 -0.37; Ru 0.40 0.21 -3.32; Ru 3.37 0.21 -0.37"}, "path": {"about": "Energies here are r²SCAN's with the quicker settings, over form A, which is the lowest with the final ones. These hops can be repeated without end, and each round advances the guest by 2.06 Å along [1 1 0] on average.", "forms": {"A": {"energy, eV": 0.0, "form": "The guest is on a site of Si, 0.39 Å from its centre. Empty or shared site: Ru (2.2 Å from the guest). An atom of Si (2.6 Å from the guest) stands on a site of Ru."}, "B": {"energy, eV": 0.1, "form": "The guest is on a site of Ru, 0.17 Å from its centre. Empty site: Ru (4.9 Å from the guest)."}, "C": {"energy, eV": 0.26, "form": "The guest is on a site of Ru, 0.03 Å from its centre. Empty site: Ru (4.1 Å from the guest)."}, "D": {"energy, eV": 0.15, "form": "The guest is on a site of Si, 0.25 Å from its centre. Empty or shared site: Ru (2.3 Å from the guest). An atom of Si (2.8 Å from the guest) stands on a site of Ru."}}, "hops": [{"from": "B", "to": "C", "in which": "an atom of Ru moves 2.93 Å", "top, eV": 3.34}, {"from": "C", "to": "D", "in which": "an atom of Si moves 2.53 Å and the guest moves 2.29 Å", "top, eV": 1.28}, {"from": "D", "to": "D", "in which": "an atom of Si moves 2.65 Å and an atom of Si moves 2.65 Å", "top, eV": 1.21}, {"from": "D", "to": "C", "in which": "an atom of Si moves 2.53 Å and the guest moves 2.29 Å", "top, eV": 1.28}, {"from": "C", "to": "B", "in which": "an atom of Ru moves 2.93 Å", "top, eV": 3.34}]}, "notes_on_the_results": {"doubts": ["In r²SCAN the guest and a vacancy on the Ru sites still attract by 0.59 eV when 5.05 Å apart. If that comes from the cell's size, that site's solution, binding and activation energies are off by up to as much.", "A host atom's hop limits the path, and atoms can take wrong sites well under its top. Cycles with two host atoms on wrong sites weren't tried, so the barrier is an upper bound.", "The host's atoms are arranged otherwise in the lowest pair than round the lone vacancy. The other methods take r²SCAN's choice for each, which may itself make their binding energies differ."]}, "run_times": ["r²SCAN relaxation of the perfect supercell, in our DFT code (108 atoms): 90 s on 16 vCPUs (Intel Xeon).", "r²SCAN single points at the full cutoff, on the fine mesh with a search for lower electronic states, and on the coarse mesh, in our DFT code, 8 runs (107 to 108 atoms): 38 to 54 s each on one H100.", "single points in PBEsol, RPBE, optB86b-vdW, in our DFT code, 4 runs (107 to 108 atoms): 10 to 28 s each on one H100.", "relaxations of a reference crystal or molecule in each functional, in our DFT code, 8 runs (2 to 8 atoms): 6 to 54 s each on 8 vCPUs (AMD EPYC).", "a search for forms and paths with the learned potential PET-OMat-S 1.0, which only proposes structures (107 atoms): 539 s on 8 vCPUs (AMD EPYC).", "a stretch of the search for the lowest path, which is many r²SCAN relaxations and elastic bands, in our DFT code (107 atoms): 211 s on one H100.", "a search for single sites' forms with the learned potential PET-OMat-S 1.0, which only proposes structures, 2 runs (107 to 108 atoms): 48 to 286 s each on 4 vCPUs (AMD EPYC, Intel Xeon).", "r²SCAN relaxations of one site, in our DFT code, 2 runs (107 to 108 atoms): 37 to 46 s each on 8 vCPUs (AMD EPYC, Intel Xeon 6975P-C)."]}